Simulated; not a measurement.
{"formula": "Mo5SiB2", "space_group": "I4/mcm", "property": "Bader charges", "method": {"name": "r²SCAN, with Bader's analysis of the density", "program": "our DFT code", "known_error": "In our tests on over 100 crystals, our DFT code's and VASP's mean charges of an element differed by 0.01 e in the median, and by about 0.3 e at most, in perchlorates, where our DFT code's match a calculation with all the electrons."}, "notes": ["A Bader charge is not an oxidation state: in a salt it's usually smaller, and in an alloy it also counts how the atoms share the space.", "Our own script averages the atoms' charges, and gives any maximum of the density on a bond between two like atoms of a non-metal or metalloid to those atoms.", "Electrons between the atoms, as in an electride, count as an atom's unless the density has a maximum there."], "structure": {"cell": {"a": 6.021, "c": 11.098}, "sites": [["Mo", "4c", 0, 0, 0], ["Mo", "16l", 0.1653, 0.6653, 0.1389], ["Si", "4a", 0, 0, 0.25], ["B", "8h", 0.3804, 0.8804, 0]], "relaxed_in": "r²SCAN", "starting_structure": "a measured one from the Crystallography Open Database"}, "values": {"mean_charges_e": {"Mo": 0.54, "Si": -0.79, "B": -0.95}, "mean_basin_volumes_Å3": {"Mo": 13.7, "Si": 14.1, "B": 9.0}}, "ground_state": {"method": "r²SCAN", "program": "our DFT code", "energy_above_hull_meV_per_atom": 3, "magnetic_order": "none"}, "run_times": {"this_property": ["Our DFT code, r²SCAN single point with Bader charges (16 atoms, 432 k-points): 34 s on 4 vCPUs (AMD EPYC)."]}}